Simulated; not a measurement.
{"formula": "CsCdHfF7", "space_group": "Cmcm", "property": "relaxed structure and formation energy", "method": {"name": "r²SCAN", "program": "dft", "known_error": "On oxides and halides in our tests, it missed measured formation enthalpies by 0.07 eV per atom and volumes by 1% on average. Its competing phases and elements may have used any of our builds. Put on one zero, their energies agreed within 0.13 meV per atom in nine of ten, but about one magnetic run in fifty ended in another state."}, "notes": ["A learned potential took the relaxation's first steps, and DFT finished it. No distortion of lower symmetry was looked for, except any that an order of spins or orbitals brings, so the crystal may be unstable against one.", "The values with spin–orbit coupling rest on a further run, with no atom moved. All the others leave it out.", "The hull is built from a list of measured and predicted phases of these elements, in the same method. Most of those were relaxed by a learned potential and then loosely by DFT, which in a few left the potential's cell as it was.", "In our tests the cohesive energies of 22 transition metals missed by 0.4 eV per atom on average, and a compound carries its elements' errors in proportion.", "A label such as F1 counts that element's sites, in the structure's order.", "The formation energy is relative to bcc Cs, hcp Cd, hcp Hf and F₂ molecules.", "Our list of phases has no other structure of this formula, so none was compared.", "The gap of a halide in r²SCAN is typically 25 to 35% too narrow, by our tests."], "values": {"formation_energy_eV_per_atom": -3.46, "energy_above_hull_meV_per_atom": 0, "cohesive_energy_eV_per_atom": 4.89, "band_gap_eV": 5.99, "gap_is_direct": false, "least_direct_gap_eV": 6.02, "density_g_per_cm3": 5.58, "volume_Å3_per_atom": 16.57, "magnetic_order": "none", "formation_energy_with_spin_orbit_eV_per_atom": -3.457, "band_gap_with_spin_orbit_eV": 5.97, "least_direct_gap_with_spin_orbit_eV": 6.02, "dimensions_of_bonding": 3, "is_polar": false, "nearest_neighbours_Å": {"Hf–F": 2.02, "Cd–F": 2.22, "Cs–F": 3.03}, "neighbours": {"Cs": "10 F (4 at 3.03, 4 at 3.04 and 2 at 3.44 Å) [8 more F at 4.02 to 4.07 Å]", "Cd": "7 F at 2.22 to 2.34 Å [CdF₇ pentagonal bipyramid]", "Hf": "7 F at 2.02 to 2.10 Å [HfF₇ pentagonal bipyramid]", "F1": "1 Hf at 2.04 Å and 1 Cd at 2.29 Å (Hf–F–Cd 180°)", "F2": "1 Hf at 2.02 Å, 1 Cd at 2.28 Å (Hf–F–Cd 176°) and 1 Cs at 3.44 Å", "F3 and F4": "1 Hf at 2.07 to 2.10 Å, 1 Cd at 2.22 to 2.34 Å (Hf–F–Cd 111 to 115°) and 2 Cs at 3.03 to 3.04 Å"}, "shortest_distances_of_other_pairs_Å": {"Cd–Hf": 3.65}, "lowest_mixture_of_other_formulas": [{"formula": "CsHfF5", "space_group": "Cmce", "share_of_atoms": 0.7, "formation_energy_eV_per_atom": -3.868, "structure_is_by_analogy": true}, {"formula": "CdF2", "space_group": "Fm-3m", "share_of_atoms": 0.3, "formation_energy_eV_per_atom": -2.495, "structure_is_from": "the Materials Project"}], "energy_above_that_mixture_meV_per_atom": -3}, "structure": {"cell": {"a": 6.792, "b": 11.354, "c": 8.594}, "sites": [["Cs", "4a", 0, 0, 0], ["Cd", "4c", 0, 0.309, 0.25], ["Hf", "4c", 0, 0.6904, 0.25], ["F", "4c", 0, 0.5105, 0.25], ["F", "8f", 0, 0.3025, 0.5155], ["F", "8g", 0.1773, 0.8424, 0.25], ["F", "8g", 0.2054, 0.143, 0.25]], "relaxed_in": "r²SCAN", "before_relaxation": {"source": "a guess, made by putting other elements into another crystal's structure, and relaxing or resizing it with learned potentials", "space_group": "Cmcm", "cell": {"a": 6.788, "b": 11.364, "c": 8.595}, "sites": [["Cs", "4a", 0, 0, 0], ["Cd", "4c", 0, 0.309, 0.25], ["Hf", "4c", 0, 0.6897, 0.25], ["F", "4c", 0, 0.5099, 0.25], ["F", "8f", 0, 0.3046, 0.5153], ["F", "8g", 0.1771, 0.8416, 0.25], ["F", "8g", 0.2054, 0.1424, 0.25]]}}, "notes_on_the_results": {"notes": ["Through its 7 F, Cd shares edges with 2 Hf, and corners with 3 Hf. Through its 7 F, Hf shares edges with 2 Cd, and corners with 3 Cd. That count leaves out Cs.", "The relaxed crystal is itself among the listed phases, one built by analogy with a form of RbCdHfF₇.", "No moments survive from a start with parallel spins.", "The band gap is indirect, from a point near k = (0.49, 0.1, 0.44) to Γ. The least direct gap lies at Γ. Here k is in the reciprocal axes of the conventional cell."]}, "run_times": {"relaxation_and_ground_state": ["The learned potential PET-MAD, first guess at the structure, which DFT may not use (20 atoms): 23 s on 4 vCPUs (Intel Xeon).", "r²SCAN single point, 3 runs (20 atoms): from 16 s (3×3×3 k-mesh) to 36 s (144 k-points) on 4 vCPUs (Intel Xeon), summing to 87 s.", "r²SCAN relaxation (20 atoms, 36 k-points, 4 steps): 9 s on 16 vCPUs (Intel Xeon).", "r²SCAN single point with band energies, 2 runs (20 atoms, 36 k-points): 12 s (bands at 27 k-points) and 15 s (bands at 48 k-points) on 16 vCPUs (Intel Xeon).", "r²SCAN single point with band energies (20 atoms, 36 k-points, bands at 17 k-points): 26 s on 4 vCPUs (Intel Xeon).", "r²SCAN+SOC single point with band energies (20 atoms, 3×3×3 k-mesh, bands at 10 k-points): 24 s on 16 vCPUs (Intel Xeon).", "Together these used 25 vCPU-minutes."]}}